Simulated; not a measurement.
{"formula": "Sn5TeS4", "space_group": "C2/m", "property": "Seebeck coefficient against doping and temperature", "of": {"carriers": "holes"}, "method": {"name": "Boltzmann equation at a constant relaxation time, on HSE06's bands with spin–orbit coupling, as our own script fitted them to its levels and r²SCAN's", "program": "The DFT code and BoltzTraP2 26.3.1", "known_error": "In our tests on five undoped semimetals at 300 K, it had the wrong sign in two, and missed the measured coefficients by 8 to 79 μV/K, while it gave another, Fe₂VAl, a false gap of about 1 eV. In later tests with the DFT code on ScAs and WSi₂, whose bands overlap by over 1 eV, it had the right signs, and missed their small coefficients by up to 7 μV/K. In our tests on 16 doped crystals with gaps under 1 eV in r²SCAN, it missed 66 measured coefficients by 20 μV/K in the median, and nine in ten by under 70. Our checks add no k-points between the lines that a note describes, so a value can occasionally be off by several times what they show, above all where many bands cross near an edge, as in a supercell."}, "notes": ["Each mass is that of one parabolic band with as many holes and the same conductivity or Seebeck coefficient. Those are of the holes alone, and count the undoped crystal's own among them.", "The values without an axis are for grains of all orientations side by side. In so low a symmetry the axes are the conductivity's principal ones, which are found anew at each doping and temperature.", "While one sign of carrier conducts, the coefficient depends on how the relaxation time changes with energy, and not on its length. The second set of values has scattering in proportion to the density of states, which in doped crystals missed measurements by more, nearly always falling short, and sometimes had the wrong sign. Among undoped semimetals it had the measured sign in CoSi, NbP, NbAs, TaAs and ScAs, but on r²SCAN's bands not in Fe₂VAl.", "Doping only moves the Fermi level in the static crystal's bands, which is crude at 10²¹ per cm³. Phonon drag and polarons are left out, and whether the crystal can be so doped or so heated isn't calculated."], "caution": "Some of these results are doubtful; see the notes after them.", "structure": {"cell": {"a": 13.738, "b": 4.16, "c": 10.277, "beta": 119.19}, "sites": [["Sn", "2a", 0, 0, 0], ["Sn", "4i", 0.2042, 0, 0.813], ["Sn", "4i", 0.3915, 0, 0.6186], ["Te", "2c", 0, 0, 0.5], ["S", "4i", 0.2033, 0, 0.2788], ["S", "4i", 0.4175, 0, 0.1174]], "relaxed_in": "r²SCAN+rVV10", "starting_structure": "a calculated one from the Alexandria database"}, "values": {"net_doping_per_cm3": [1e+18, 1e+19, 1e+20, 1e+21], "seebeck_coefficient_microvolt_per_K": {"300 K": [null, 112, 45, null], "600 K": [17, 85, 90, null], "900 K": [15, 49, 123, null]}, "seebeck_coefficient_with_scattering_by_density_of_states_microvolt_per_K": {"300 K": [16, 9, 11, null], "600 K": [29, 30, 23, null], "900 K": [36, 37, 31, null]}, "seebeck_coefficient_by_axis_microvolt_per_K": {"best conducting": {"300 K": [null, 99, 46, null], "600 K": [23, 85, 90, null], "900 K": [21, 53, 123, null]}, "second": {"300 K": [null, 125, 45, null], "600 K": [35, 100, 91, null], "900 K": [35, 67, 128, null]}, "third": {"300 K": [null, 115, 44, null], "600 K": [-11, 67, 88, null], "900 K": [-13, 22, 118, null]}}, "conductivity_over_relaxation_time_1e18_per_ohm_m_s": {"300 K": [null, 3.0, 20, null], "600 K": [3.9, 4.4, 19, null], "900 K": [7.6, 7.9, 18, null]}, "conductivity_over_relaxation_time_by_axis_1e18_per_ohm_m_s": {"best conducting": {"300 K": [null, 3.7, 22, null], "600 K": [4.4, 5.1, 21, null], "900 K": [8.5, 8.8, 20, null]}, "second": {"300 K": [null, 2.9, 20, null], "600 K": [3.7, 4.4, 20, null], "900 K": [7.4, 7.8, 19, null]}, "third": {"300 K": [null, 2.4, 16, null], "600 K": [3.5, 3.8, 16, null], "900 K": [6.8, 7.0, 15, null]}}, "undoped_seebeck_coefficient_microvolt_per_K": {"300 K": -15, "600 K": 7, "900 K": 11}, "undoped_seebeck_coefficient_with_scattering_by_density_of_states_microvolt_per_K": {"300 K": 20, "600 K": 29, "900 K": 36}, "undoped_seebeck_coefficient_by_axis_microvolt_per_K": {"best conducting": {"300 K": null, "600 K": 14, "900 K": 17}, "second": {"300 K": null, "600 K": 26, "900 K": 31}, "third": {"300 K": null, "600 K": -21, "900 K": -17}}, "undoped_conductivity_over_relaxation_time_1e18_per_ohm_m_s": {"300 K": null, "600 K": 3.8, "900 K": 7.6}, "undoped_conductivity_over_relaxation_time_by_axis_1e18_per_ohm_m_s": {"best conducting": {"300 K": null, "600 K": 4.4, "900 K": 8.4}, "second": {"300 K": null, "600 K": 3.7, "900 K": 7.4}, "third": {"300 K": null, "600 K": 3.5, "900 K": 6.8}}, "undoped_carriers_of_each_sign_per_cm3": {"300 K": 2.2e+18, "600 K": 8.8e+18, "900 K": 2.1e+19}, "fermi_level_below_the_valence_band_top_eV": {"300 K": [0.08, 0.14, 0.33, null], "600 K": [0.09, 0.13, 0.31, null], "900 K": [0.11, 0.13, 0.28, null]}, "conductivity_mass_in_electron_masses": {"300 K": [null, 0.098, 0.14, null], "600 K": [0.11, 0.12, 0.15, null], "900 K": [0.14, 0.14, 0.16, null]}, "seebeck_mass_in_electron_masses": {"300 K": [null, 0.21, 0.32, null], "600 K": [0.24, 0.26, 0.35, null], "900 K": [0.31, 0.32, 0.39, null]}, "highest_power_factor_over_relaxation_time_1e10_W_per_m_K2_s": {"300 K": null, "600 K": 20, "900 K": 47}, "doping_at_that_power_factor_per_cm3": {"300 K": null, "600 K": 4e+20, "900 K": 5e+20}, "seebeck_coefficient_at_that_power_factor_microvolt_per_K": {"300 K": null, "600 K": 61, "900 K": 89}, "with_a_coefficient_of_at_least_100_microvolt_per_K": {"highest_power_factor_over_relaxation_time_1e10_W_per_m_K2_s": {"300 K": null, "600 K": 15, "900 K": 38}, "doping_at_that_power_factor_per_cm3": {"300 K": null, "600 K": 7e+19, "900 K": 3e+20}, "seebeck_coefficient_at_that_power_factor_microvolt_per_K": {"300 K": null, "600 K": 100, "900 K": 101}}, "overlap_of_these_bands_eV": 0.04}, "ground_state": {"method": "r²SCAN+rVV10", "program": "dft", "energy_above_hull_meV_per_atom": 90, "magnetic_order": "none"}, "notes_on_the_results": {"notes": ["The bands are r²SCAN's, corrected by a fit to HSE06's own levels at 53 k-points. Near the edges the fit misses a point that is left out of it by about 9 meV, on average.", "The bands have an overlap of 0.04 eV, against next to no gap or overlap in r²SCAN with spin–orbit coupling. A narrow gap or an overlap can change much with the method, and these results with it. HSE06 was made self-consistent on a thin k-mesh, which can widen a narrow gap by about 0.05 eV.", "Within 0.3 eV of their top, the valence bands have maxima at the zone-boundary point k = (0, 0, 0.5) (one valley), at the zone-boundary point k = (1, 0, −0.5) (one valley, 0.09 eV lower) and at a point near k = (0.49, 0.49, −0.45) (2 valleys, 0.16 eV lower). Here k is in the reciprocal axes of the conventional cell. Valleys with a barrier of under 15 meV between them count as one. Where two bands cross, the interpolation can make the crossing look like a valley.", "The sums count the calculated bands' states within 1.2 eV of the band edges, with BoltzTraP2's limit on the Fermi function's argument (fd._FD_XMAX) set to 60. For the second set, our script finds the mean squared velocity at each energy in bins of 0.005 meV, on up to eight randomly shifted k-meshes.", "BoltzTraP2 interpolated the bands from 2,991 k-points that symmetry leaves distinct, and misses further points near the edges by about 1 meV. The crystal's lattice planes lie up to 9.0 Å apart, so each k-point near a band edge was put on a line of 12 across the zone, at right angles to those planes. As a check, the sums were repeated with lines of half as many, and with a Fourier series that is smoother from one line to the next, and on a coarser mesh of the interpolated bands, each time with other random shifts. That changes the given tables of Seebeck coefficients and conductivities by 5% or less, with a coefficient's size taken as at least 86 μV/K and at most 500. Any that it changes by over 5%, or doesn't give, is null, as is an axis's coefficient wherever its conductivity is. So is any mass or power factor that rests on one, or itself changes by over 10%, or whose best doping isn't settled.", "If the real crystal has a gap, even HSE06 may leave it too narrow or closed, since the structure was relaxed without one, which can move the bonds that set it.", "The undoped crystal's own electrons and holes change the coefficient by 10 μV/K or more up to 10¹⁸ per cm³ at 300 K, up to 10¹⁹ at 600 K and up to 10²⁰ at 900 K, and the second set's often at heavier doping and lower temperature too. Those values hang on the overlap, and on giving electrons and holes the same relaxation time.", "The undoped values hang on the overlap, and the coefficient above all on the assumption that electrons and holes have the same relaxation time. At 300 K the two sets disagree even in its sign, so the bands alone don't settle it.", "A Seebeck coefficient is also null where the Fermi level would lie over 0.5 eV beyond the overlap, which wasn't calculated.", "The highest power factor is sought among the dopings of 10¹⁷ to 10²¹ per cm³ that give the coefficient the carriers' own sign, and leave the Fermi level within 0.5 eV of the overlap. At 600 and 900 K it is still rising at one of those limits. At 600 and 900 K its coefficient is under 100 μV/K in size, so the carriers' own conduction of heat would leave a poor thermoelectric.", "The remaining notes are on the crystal's structure and ground state.", "The ground state's bands, in r²SCAN+rVV10, touch or overlap only slightly, and that functional can close a real gap."]}, "run_times": {"this_property": ["r²SCAN single point, 2 runs (10 atoms): 6 s (36 k-points) and 19 s (144 k-points) on 4 vCPUs (Intel Xeon).", "r²SCAN single point with band energies (10 atoms, 108 k-points, bands at 157 k-points): 21 s on 16 vCPUs (Intel Xeon).", "r²SCAN single point with band energies, 2 runs (10 atoms, 108 k-points): 20 s (bands at 39 k-points) and 32 s (bands at 40 k-points) on 4 vCPUs (Intel Xeon).", "r²SCAN+SOC single point with band energies, 11 runs (10 atoms, 108 k-points): from 17 s (bands at 11 k-points) to 54 s (bands at 90 k-points) on 16 vCPUs (Intel Xeon), summing to 6.8 min.", "Gaussian-process model of a hybrid's correction to the bands, 4 runs: 1 s each on 4 vCPUs (Intel Xeon), summing to 4 s.", "HSE06+SOC single point with band energies, 3 runs (10 atoms, 24 k-points, light settings): from 2.6 min to 3.9 min (both of those: bands at 12 k-points) on 16 vCPUs (Intel Xeon), summing to 9.9 min.", "r²SCAN+SOC single point with band energies, 18 runs (10 atoms, 108 k-points): from 28 s (bands at 128 k-points) to 1.7 min (bands at 129 k-points) on 16 vCPUs (Intel Xeon), summing to 20 min.", "BoltzTraP2, band interpolation and Boltzmann transport, 3 runs (10 atoms, 6 bands): from 1.7 min (2,345 irreducible k-points) to 3.6 min (2,991 irreducible k-points) on 16 vCPUs (AMD EPYC), summing to 8.8 min.", "BoltzTraP2, band interpolation and Boltzmann transport (10 atoms, 6 bands, 2,991 irreducible k-points): 68 s on 4 vCPUs (AMD EPYC).", "BoltzTraP2, band interpolation and search for valleys (10 atoms, 6 bands, 685 irreducible k-points): 40 s on 4 vCPUs (AMD EPYC).", "Together these used 12 vCPU-hours."]}}